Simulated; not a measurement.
{"property": "core-level binding energies and their shifts (XPS)", "surface": "α-cristobalite SiO₂(101) with 4.9 single silanols per nm²", "species": "PO(OMe)3 (trimethyl phosphate), adsorbed whole. No atom of it is within bonding distance of the surface. It accepts 2 hydrogen bonds.", "structure_from": "r²SCAN+rVV10 in our DFT code relaxed it, after a search with a learned potential. It's the lowest structure found in which the adsorbate stays whole, and its reactions, which may lead lower, weren't searched for. In that functional it lies at -1.06 eV from the clean slab and the free adsorbate.", "series": ["Core levels after adsorption of compounds of P on α-cristobalite SiO₂(101) with 4.9 single silanols per nm², changing the ligands", "Core levels after adsorption of PO(OMe)3 on the metals, nitrides and oxides that meet in selective deposition, changing the surface"], "slab": "The slab was cut from the bulk crystal, with two sheets of tetrahedra. Its lowest layers are held at the bulk's places, and their cut bonds are capped with H. Its top was annealed with the learned potential PET-MAD-S 1.6, and r²SCAN+rVV10 then chose among several forms. Here its cell has 68 O, 32 Si, 25 H, P and 3 C in all, on 1.63 nm², which makes 0.61 of the added species per nm².", "definition": "A binding energy is the energy that takes one electron out of that atom's core shell, with the other electrons relaxed and the nuclei held, as in the main line of an X-ray photoelectron spectrum (XPS). It counts from the clean face's vacuum level, with the substrate's own lines held where they are on the clean face, as spectra are aligned in practice. A measured spectrum counts from the sample's Fermi level, and so lies several eV lower, so it's the distances between the lines here, the substrate's included, that compare with one. A shift is this line less the other, so that a positive one is a higher binding energy. Its initial-state part is the change in the depth of the shell's Kohn–Sham level without a hole, and its final-state part is the rest, which is negative where the hole is better screened. Satellites, multiplets and vibrations are left out.", "method": "Plane-wave PAW DFT in VASP 6.6.1, in r²SCAN, HSE06 and PBEsol, all on that one structure, with a cutoff of 450 eV, real-space projectors, Gaussian smearing of 0.05 eV, the Γ point, and the Coulomb kernel cut off across the vacuum. The PAW files are O, Si_GW, H, P_GW and C. Each energy is the difference of two self-consistent total energies, with and without the hole (ΔSCF). The hole is spherical and has no spin, and the rest of the core is frozen. The runs have no spin. The electron leaves the slab. Our own classical correction turns the thin slab, with a hole in every cell, into a thick solid with one hole. It treats the hole as a charge in a layered dielectric (after Komsa and Pasquarello, Phys. Rev. Lett. 110, 095505, 2013), whose permittivity is the slab's own answer to a field in r²SCAN. With a hole the bands' fillings are held, with few or no empty bands, so VASP's warnings of too few bands and of their order are expected. The energy is minimised until a step gains under 3 meV, or for at most 16 steps (twice, if those still gain over 30), in PBEsol from the ground state's orbitals, and then in each other functional from the last one's. That aims at the state which grows out of the ground state, though where the hole pulls an empty level down, electrons can drift into it. Charges are Bader's, from critic2, and count the hole's own. They're only a rough guide to a shift, since a hole makes its atom's basin swell, and the border between two atoms of one element moves easily. So a species' gain of Bader electrons overstates what the hole draws from the slab, most of all where its atom is bonded to the surface. A bond here is a distance within about 0.4 Å of the sum of two covalent radii.", "scale": "The calculation gives only differences, so each functional is made to match one measured line of each element, which no shift depends on: P 2p3/2 at 137.04 eV in PH3 gas (our estimate from the 136.87 eV of Perry et al., 1974, on a later calibration); O 1s at 539.9 eV in H2O gas (as given by Ozaki et al., 2016); C 1s at 290.84 eV in CH4 gas (as given by Wang and Chong, 2025); Si 2p3/2 at 107.1 eV in SiH4 gas (our estimate from the 107.3 eV that Ozaki et al., 2016 give for Si 2p, which we take for the doublet's centre).", "known_errors": "Our lab check was on OH, water and small molecules on oxides, half of them on TiO₂. r²SCAN missed 14 measured shifts between two lines of one element in one sample by 0.30 eV on average, or 11% of their mean size (HSE06 by 0.31 eV and PBEsol by 0.29 eV), and by 1.1 at most, and had the right sign in 14 of the 14 of 0.2 eV or more. It missed 4 distances between lines of unlike elements by 0.34 eV on average, or 0.16% (HSE06 by 0.26 eV and PBEsol by 0.53 eV), and by 0.5 at most. That met our own marks. It had no case like this one, with such a species on this sort of substrate, so these values' errors may be larger. On the molecules by which we chose the PAW files, r²SCAN's shifts differed on average from those of all-electron PySCF, whose whole core relaxes, by 0.25 eV for P (7%; 6 molecules; 0.10 eV in the final-state part alone), 0.03 eV for O (2%; 8 molecules; 0.05 eV in the final-state part alone), 0.05 eV for C (1%; 10 molecules; 0.03 eV in the final-state part alone) and 0.18 eV for Si (7%; 6 molecules; 0.11 eV in the final-state part alone). In tests on a few insulators and semiconductors, a line moved by 0.03 eV on average and 0.16 at most with the holes twice as far apart, at the same coverage (21 holes, in PBEsol); by 0.03 eV on average and 0.10 at most with a thicker slab (9 holes, in PBEsol); by 0.01 eV on average and 0.08 at most with a finer k-mesh (15 holes, in PBEsol); by 0.03 eV on average and 0.13 at most with a cutoff of 600 eV and exact projectors (9 holes, in r²SCAN). Between our thin slabs of one compound, the distance of the substrate's own lines from each other varies by up to about 0.4 eV (0.7 in SrTiO₃). No shift of a surface species from a free molecule was checked against measurements, and such a one also has the error of the face's vacuum level. The lines are for this coverage, and include the field of the species in the other cells. In three PBEsol tests outside metals, a quarter of the coverage moved a line by 0.14 to 0.37 eV, or 14 to 27% of the species' change to the vacuum level. A line also depends on its structure: bonds 0.02 Å shorter moved one molecule's Hf 4f by 0.22 eV.", "substrate": {"about": "Its own lines are of a hole on one atom near the clean slab's middle, which is only 4 Å under its outermost atoms, moved by their initial-state shifts to the mean of that element's atoms there.", "binding_energy_eV": {"Si 2p3/2": {"r²SCAN": 108.64, "HSE06": 108.69, "PBEsol": 108.4}, "O 1s": {"r²SCAN": 537.97, "HSE06": 537.95, "PBEsol": 537.94}}, "electronic_permittivity_in_the_slab's_middle_in_r²SCAN": 2.2, "change_of_the_vacuum_level_from_the_clean_face's_in_r²SCAN_eV": -0.54}, "lines": [{"line": "P 2p3/2", "atom": "P1", "which_is": "P in PO(OMe)3 (which has no bond to the surface), bonded to 4 O", "atoms_like_it_with_itself": 1, "bond_lengths_ang": {"O": [1.48, 1.56, 1.56, 1.57]}, "height_over_the_clean_face's_outermost_heavy_atom_ang": 2.5, "binding_energy_eV": {"r²SCAN": 140.2, "HSE06": 140.3, "PBEsol": 139.89}, "in_r²SCAN": {"bader_charge_without_and_with_the_hole_e": [3.74, 3.52], "species'_gain_of_bader_electrons_with_the_hole": 0.07, "correction_for_the_hole's_images_already_included_eV": 2.32}}, {"line": "O 1s", "atom": "O2", "which_is": "O in PO(OMe)3 (which has no bond to the surface), bonded to P", "atoms_like_it_with_itself": 1, "bond_lengths_ang": {"P": [1.48]}, "hydrogen_bonds": ["accepted from O, 1.74 Å from the H", "accepted from O, 1.64 Å from the H"], "height_over_the_clean_face's_outermost_heavy_atom_ang": 1.2, "binding_energy_eV": {"r²SCAN": 537.53, "HSE06": 537.49, "PBEsol": 537.61}, "shifts": [{"from": "the substrate's own line", "eV": {"r²SCAN": -0.44, "HSE06": -0.46, "PBEsol": -0.34}, "initial-state_part_in_r²SCAN_eV": -0.37, "final-state_part_in_r²SCAN_eV": -0.07}], "in_r²SCAN": {"bader_charge_without_and_with_the_hole_e": [-1.49, -0.83], "species'_gain_of_bader_electrons_with_the_hole": 0.1, "correction_for_the_hole's_images_already_included_eV": 2.26}}, {"line": "C 1s", "atom": "C3", "which_is": "C in PO(OMe)3 (which has no bond to the surface), bonded to 3 H and O", "atoms_like_it_with_itself": 3, "bond_lengths_ang": {"H": [1.09, 1.09, 1.09], "O": [1.44]}, "height_over_the_clean_face's_outermost_heavy_atom_ang": 2.8, "binding_energy_eV": {"r²SCAN": 292.79, "HSE06": 292.83, "PBEsol": 292.69}, "in_r²SCAN": {"bader_charge_without_and_with_the_hole_e": [0.44, -0.57], "species'_gain_of_bader_electrons_with_the_hole": 0.05, "range_of_the_like_atoms'_initial-state_shifts_from_this_one_eV": [-0.16, 0.13], "correction_for_the_hole's_images_already_included_eV": 2.35}}, {"line": "O 1s", "atom": "O4", "which_is": "O in PO(OMe)3 (which has no bond to the surface), bonded to C and P", "atoms_like_it_with_itself": 3, "bond_lengths_ang": {"C": [1.45], "P": [1.56]}, "height_over_the_clean_face's_outermost_heavy_atom_ang": 2.5, "binding_energy_eV": {"r²SCAN": 539.34, "HSE06": 539.34, "PBEsol": 539.39}, "shifts": [{"from": "the substrate's own line", "eV": {"r²SCAN": 1.37, "HSE06": 1.39, "PBEsol": 1.45}, "initial-state_part_in_r²SCAN_eV": 1.12, "final-state_part_in_r²SCAN_eV": 0.25}], "in_r²SCAN": {"bader_charge_without_and_with_the_hole_e": [-1.35, -0.76], "species'_gain_of_bader_electrons_with_the_hole": 0.06, "correction_for_the_hole's_images_already_included_eV": 2.3}}], "agreement_of_the_functionals": {"shifts_whose_sign_they_agree_on": 2, "shifts_whose_sign_they_disagree_on": 0, "their_mean_span": "0.10 eV, or 11% of the shifts' mean size"}, "clean_face's_top_atoms'_binding_energies_in_r²SCAN_eV": ["O bonded to H and Si, 0.3 Å deep: 538.52", "O bonded to 2 Si, 1.3 Å deep: 538.13", "O bonded to 2 Si, 1.9 Å deep: 538.04", "O bonded to 2 Si, 2.9 Å deep: 537.98"], "structure": {"about": "In Å, with z along the outward normal. The atoms with lines are numbered, and the rest of the species and the slab's nearest atoms follow.", "cell_ang": [[12.857, 0.0, 0.0], [-2.052, 12.692, 0.0], [0.0, 0.0, 23.0]], "atoms": ["P1 0.00 0.00 0.00", "O2 -0.75 -0.20 -1.26", "C3 0.39 -2.56 0.28", "O4 0.97 1.22 -0.02", "C -1.99 1.23 1.11", "O -0.92 0.28 1.24", "H -1.59 2.21 0.83", "H -2.70 0.89 0.37", "H -2.46 1.29 2.09", "C 1.85 1.43 -1.15", "H 2.33 2.39 -0.99", "H 1.27 1.47 -2.07", "H 2.59 0.63 -1.20", "O 0.88 -1.21 0.44", "H 1.26 -3.21 0.37", "H -0.33 -2.79 1.06", "H -0.07 -2.69 -0.71", "H -1.66 0.96 -1.98", "H -1.44 -1.47 -2.24", "H 1.83 -2.71 -2.47", "O -2.24 1.64 -2.41", "O -1.98 -2.17 -2.65", "O 0.67 -0.11 -4.21", "O 3.24 0.02 -3.79", "O 1.82 -1.75 -2.45", "O -0.53 3.24 -3.75", "O 3.79 4.40 -2.77", "O 1.99 3.38 -4.45", "Si 1.98 -0.99 -3.88", "H -4.35 1.24 -2.51", "H 4.71 4.40 -2.47"]}, "run_times": ["the ground state of a slab in VASP, in PBEsol and then r²SCAN and then HSE06, with its answer to a field (129 atoms): 1,094 s on 16 vCPUs (Intel Xeon).", "a core hole of a slab in VASP, in PBEsol and then r²SCAN and then HSE06, 4 runs (129 atoms): 722 to 1,438 s each on 16 vCPUs (AMD EPYC, Intel Xeon)."]}